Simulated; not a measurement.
{"formula": "GaAl2N3", "space_group": "Cc", "property": "point defect", "of": {"defect": "Si on Ga's site"}, "method": {"name": "r²SCAN supercell at one k-point, searched from several starting structures in PBEsol, corrected for its size, and set against HSE06's band edges", "program": "VASP 6.6.1, with our DFT code for the band edges and the permittivity, and pydefect 0.10.1 for the correction"}, "notes": ["Charges from +1 to −1 were calculated, in a supercell of 96 atoms whose images lie 10.8 Å apart. There, at one mean-value k-point, away from Γ, VASP relaxed eleven defect structures with PBEsol, and then, with r²SCAN, the best at each charge that the defect held. A relaxation stops, often at its first step in the second functional, once it is predicted to gain under 4 meV more in the first or 8 meV in the second, and that gain is counted. One that runs out of steps may have up to 50 meV left. The size correction (after Kumagai and Oba) uses a static permittivity of 8.5 to 8.6 by axis.", "The remaining notes are on the crystal's structure and ground state.", "The gap in r²SCAN is typically 20 to 30% too narrow, by our tests."], "caution": "Some of these results are doubtful; see the notes after them.", "values": {"host_band_gap_eV": 4.57, "stable_charges": [1, 0], "transition_levels": [{"charges": "+1/0", "above_valence_band_eV": 4.49, "below_conduction_band_eV": 0.07, "kind": "shallow donor"}], "formation_energy_with_fermi_level_at_valence_band_top_eV": {"+1": -2.64, "0": 1.86}, "formation_energy_with_fermi_level_in_mid_gap_eV": -0.35, "growth_for_these_energies": {"favours_the_defect": "most", "chemical_potentials_from_elements_at_0_K_eV": {"Si": -1.25, "Ga": 0.0}, "in_equilibrium_with": ["the phases into which the crystal would decompose, in its place", "elemental Ga", "solid GaN from the Materials Project", "solid Si₃N₄ from the Materials Project"]}}, "structure": {"cell": {"a": 5.403, "b": 9.359, "c": 5.404, "beta": 109.48}, "sites": [["Ga", "4a", 0, 0.0844, 0], ["Al", "4a", 0, 0.2512, 0.4998], ["Al", "4a", 0.4993, 0.0831, 0.4998], ["N", "4a", 0.3692, 0.4123, 0.118], ["N", "4a", 0.3716, 0.245, 0.6281], ["N", "4a", 0.3837, 0.083, 0.1286]], "relaxed_in": "r²SCAN", "starting_structure": "a calculated one from the Alexandria database"}, "ground_state": {"method": "r²SCAN", "program": "our DFT code", "energy_above_hull_meV_per_atom": 18, "magnetic_order": "none"}, "notes_on_the_results": {"notes": ["Aligned by the mean electrostatic potential, HSE06's valence-band top lies 0.64 eV below r²SCAN's, and its conduction-band bottom 0.06 eV above r²SCAN's, whose gap is 3.87 eV with the supercell's settings. Unless it is said below, a deep level stays put while those edges move, so its depth changes by that edge's shift.", "The level (+1/0) is shallow: no deeper state of its electron was found by a search that began in PBEsol, and a hydrogen-like model with a calculated band mass of 0.38 free-electron masses binds it by roughly 0.071 eV.", "At a charge of +1, it has 4 N at 1.78 Å, where Ga had 4 N at 1.95 Å.", "These energies put the crystal 18 meV per atom above its competing phases of other formulas, which is within the functional's error, so it is taken as level with them, which narrows the chemical potentials' range or fixes them.", "With the Fermi level at the valence-band top, the formation energy is 7.22 eV at a charge of −1. By these runs that charge is never stable, and in a larger cell the defect may not keep it.", "N₂ is taken as no richer than at 1000 K and 1 bar, and all else is at 0 K. With the Fermi level less than 2.64 eV above the valence-band top its energy is below zero, so it would form until it had pushed the Fermi level back.", "Only the nearest neighbours are listed, so longer bonds may be left out. HSE06 often makes so wide a gap too narrow, by a few tenths of an eV or, in the widest, by over 2 eV, so levels may lie further from one edge or both than is given, and one just inside the true gap may be missed. The edges' error also passes into the formation energies of charged states, and of those with a shallow or localised carrier.", "The remaining notes are on the crystal's structure and ground state.", "Another structure of this formula, one from the Materials Project in space group Cm, lies 12 meV per atom below the crystal."], "on_the_method": {"known_error": "Twenty donors' levels were 0.15 eV from measured ones on average, but the seven deeper than 0.1 eV were 0.4 off and the worst 1.4; formation energies were 0.5 eV off for Schottky and Frenkel pairs, nearly all in halides, and a like calculation of neutral oxygen vacancies was 0.8 eV off."}}, "run_times": {"this_property": ["Our DFT code, r²SCAN single point (12 atoms, 80 k-points): 8 s on 4 vCPUs (AMD EPYC).", "Our DFT code, HSE06 single point with band energies (12 atoms, 36 k-points, bands at 1 k-point): 21 s on 16 vCPUs (AMD EPYC).", "Our DFT code, r²SCAN single point with band energies (12 atoms, 135 k-points, bands at 4 k-points): 12 s on 4 vCPUs (AMD EPYC).", "Our DFT code, r²SCAN DFPT Γ-point phonons, permittivity and Born charges with their ground state (12 atoms, 80 k-points, further k-points of its own for the field's response): 26 s on 16 vCPUs (AMD EPYC).", "pydefect, finite-size charge corrections, 16 runs: 2 to 3 s each on 4 vCPUs (AMD EPYC), summing to 42 s.", "Its runs, timed or not, include those on the perfect crystal, and any on an element, but not those behind its hull of competing phases."]}}